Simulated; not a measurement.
{"formula": "Gd3TaO7", "space_group": "Pnma", "property": "magnetic ground state among collinear orders", "method": {"name": "r²SCAN", "program": "dft", "known_error": "On compounds whose moments are Gd's in our tests, it told rightly whether a magnet has a net moment or is an antiferromagnet in 74 of 88, and gave a net moment to 14 of the 68 antiferromagnets. Its competing phases and elements may have used one too. Put on one zero, their energies agreed within 0.13 meV per atom in nine of ten, but about one magnetic run in fifty ended in another state."}, "notes": ["The moments are spins alone, and a site's is that within a sphere whose radius is about 0.4 of its atom's shortest bond.", "A label such as Gd1 counts that element's sites, in the structure's order.", "The values with spin–orbit coupling rest on a further run, with no atom moved and the spins started along c. All the others leave it out.", "In a wide-gap oxide of Ti, V, Nb, Ta, Mo or W, the gap in r²SCAN is typically 0 to 15% below the measured edge of absorption, by our tests."], "caution": "Some of these results are doubtful; see the notes after them.", "values": {"magnetic_order": "antiferromagnetic", "kind_of_order_is_decided_in_this_method": false, "net_moment_μB_per_formula_unit": 0.0, "site_moments_μB": {"Gd1": [6.88, -6.88], "Gd2": [6.85, -6.85]}, "with_spin_orbit": {"sizes_of_spin_moments_μB": {"Gd": 6.83}}, "without_it_on_the_same_k_points": {"sizes_of_spin_moments_μB": {"Gd": 6.86}}, "list_of_orders": [{"order": "the ground state's order (spins opposed in all of the Gd1–Gd2 pairs at 3.65 Å, all of the Gd1–Gd1 pairs at 3.79 Å, none of the Gd2–Gd2 pairs at 4.88 Å, all at 4.92 Å and none of the Gd1–Gd1 pairs at 6.20 Å)", "energy_meV_per_magnetic_atom": -2.8}, {"order": "spins opposed in 3/4 of the Gd1–Gd2 pairs at 3.65 Å, all of the Gd1–Gd1 pairs at 3.79 Å, half of the Gd2–Gd2 pairs at 4.88 Å, half at 4.92 Å and none of the Gd1–Gd1 pairs at 6.20 Å", "energy_meV_per_magnetic_atom": -2.8}, {"order": "spins opposed in half of the Gd1–Gd2 pairs at 3.65 Å, all of the Gd1–Gd1 pairs at 3.79 Å, all of the Gd2–Gd2 pairs at 4.88 Å, none at 4.92 Å and all of the Gd1–Gd1 pairs at 6.20 Å", "energy_meV_per_magnetic_atom": -2.7}, {"order": "parallel spins", "energy_meV_per_magnetic_atom": 0}]}, "structure": {"cell": {"a": 7.483, "b": 10.683, "c": 7.545}, "sites": [["Gd", "4c", 0.0131, 0.25, 0.2085], ["Gd", "8d", 0.2487, 0.0217, 0.5385], ["Ta", "4c", 0.0014, 0.25, 0.7495], ["O", "4c", 0.2477, 0.25, 0.6686], ["O", "8d", 0.0367, 0.1261, 0.9515], ["O", "8d", 0.0415, 0.6129, 0.4113], ["O", "8d", 0.2432, 0.617, 0.7703]], "relaxed_in": "r²SCAN", "starting_structure": "a calculated one from the Alexandria database"}, "ground_state": {"method": "r²SCAN", "program": "dft", "energy_above_hull_meV_per_atom": 6}, "notes_on_the_results": {"notes": ["By their coarse meshes of k-points, the list's energies can be several meV off.", "The crystal lies 6 meV per atom above another structure of this formula, one from the Materials Project in space group C222_1.", "The magnetic order is undecided, since the lowest states are too close to rank with confidence. One of them has a net moment of 7.0 μB per formula unit, and the values are for another. Spins are opposed in all of the Gd1–Gd2 pairs at 3.65 Å and in all of the Gd1–Gd1 pairs at 3.79 Å.", "This is the lowest state found from 57 collinear starts. The list's distances and energies, per Gd, are from rougher runs with fewer k-points, on the structure relaxed from parallel spins. With the full k-points, and relaxed only where that promised a gain, this state lies 2.8 meV per Gd below parallel spins. Relaxing this order promised next to no gain, so its structure is the one to which the parallel start relaxed. The gap depends on the order: in r²SCAN and on the same k-points, another state, with a net moment of 7.0 μB per formula unit, has a gap that is 0.17 eV narrower. The list leaves out further states, from −2.7 up."]}}